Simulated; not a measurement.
{"formula": "Ag8SnSe6", "space_group": "Pmn2_1", "property": "relaxed structure and ground state", "method": {"name": "revPBE+D3", "program": "dft", "in_general": "The crystal is relaxed with density functional theory in a plane-wave PAW code, using revPBE+D3, with spin. That is revPBE, a GGA functional, with the D3(BJ) correction for dispersion forces. DFT starts from a learned potential's guess (PET-MAD or PET-OMat) where that lies near the starting structure, and from the starting structure too where the guess goes far. A few collinear magnetic orders are tried wherever a moment survives, and the relaxation keeps the starting symmetry unless such an order lowers it. All this is at 0 K, for perfectly ordered crystals, without zero-point energy, spin–orbit coupling or a Hubbard U."}, "structure": {"cell": {"a": 7.815, "b": 7.655, "c": 10.893}, "sites": [["Ag", "2a", 0, 0.1461, 0], ["Ag", "2a", 0, 0.2198, 0.4235], ["Ag", "4b", 0.1946, 0.6707, 0.0928], ["Ag", "4b", 0.2013, 0.6009, 0.8183], ["Ag", "4b", 0.194, 0.0502, 0.2186], ["Sn", "2a", 0, 0.7476, 0.4678], ["Se", "2a", 0, 0.3438, 0.1933], ["Se", "2a", 0, 0.4878, 0.6097], ["Se", "2a", 0, 0.8171, 0.9336], ["Se", "2a", 0, 1.007, 0.6085], ["Se", "4b", 0.2362, 0.2489, 0.8363]], "relaxed_in": "revPBE+D3", "starting_structure": "a measured one from the Crystallography Open Database", "before_relaxation": {"space_group": "Pmn2_1", "cell": {"a": 7.917, "b": 7.822, "c": 11.045}, "sites": [["Ag", "2a", 0, 0.1106, 0], ["Ag", "2a", 0, 0.2229, 0.4368], ["Ag", "4b", 0.1839, 0.6562, 0.1106], ["Ag", "4b", 0.2044, 0.6023, 0.8099], ["Ag", "4b", 0.2058, 0.0287, 0.2284], ["Sn", "2a", 0, 0.7501, 0.4726], ["Se", "2a", 0, 0.303, 0.1999], ["Se", "2a", 0, 0.497, 0.6628], ["Se", "2a", 0, 0.784, 0.9569], ["Se", "2a", 0, 0.992, 0.6109], ["Se", "4b", 0.2387, 0.2485, 0.8506]]}}, "values": {"volume_Å3_per_atom": 21.72, "density_g_per_cm3": 7.42, "formation_energy_eV_per_atom": -0.071, "band_gap_eV": 0.0, "magnetic_order": "none"}, "measured": ["The calculation began from the structure of COD 1509989 (Gulay et al., Journal of Alloys and Compounds, 2002, doi:10.1016/S0925-8388(01)01970-3)."], "notes_on_the_results": {"notes": ["Relaxed Ag₈SnSe₆: space group Pmn2_1, 30 atoms in the primitive cell, 21.72 Å³ per atom, 7.42 g/cm³", "Neighbours: Ag1 has 4 Se (1 at 2.59, 1 at 2.62 and 2 at 2.68 Å) and 2 Ag at 2.92 Å [AgSe₄, with angles of 87, 96, 112 and 142°]. Ag2 has 3 Se (1 at 2.59, 1 at 2.68 and 1 at 2.88 Å) and 6 Ag (2 at 2.94, 2 at 2.99 and 2 at 3.13 Å). Ag3 has 5 Se (3 at 2.56 to 2.78 and 2 at 3.13 to 3.44 Å) and 5 Ag at 3.04 to 3.32 Å. Ag4 has 4 Se at 2.61 to 2.90 Å and 4 Ag at 2.94 to 3.15 Å. Ag5 has 4 Se (3 at 2.68 to 2.72 and 1 at 3.50 Å) and 5 Ag at 2.92 to 3.21 Å [1 more Se at 3.89 Å]. Sn has 4 Se (3 at 2.51 and 1 at 2.52 Å) [SnSe₄ tetrahedron, angles 105 to 111°]. Se1 has 8 Ag (6 at 2.59 to 2.73 and 2 at 3.13 Å). Se2 has 1 Sn at 2.52 Å and 5 Ag (2 at 2.68, 1 at 2.88 and 2 at 2.90 Å). Se3 has 7 Ag (5 at 2.56 to 2.62 and 2 at 3.50 Å). Se4 has 1 Sn at 2.51 Å and 5 Ag (1 at 2.59, 2 at 2.71 and 2 at 3.44 Å). Se5 has 1 Sn at 2.51 Å and 4 Ag (2 at 2.68, 1 at 2.72 and 1 at 2.78 Å). The shortest Ag–Sn distance is 3.65 Å.", "DFT ends in this structure both from the starting structure and from a learned potential's guess.", "Formation energy: −0.071 eV per atom, from fcc Ag (space group Fm-3m), white Sn (space group I4_1/amd; revPBE+D3 puts this form 96 meV per atom lower than grey Sn) and trigonal Se (space group P3_121).", "Magnetism: no moments. No lower state came from starting with parallel spins.", "Band gap (revPBE+D3): none, or under 0.05 eV, as the valence and conduction bands touch or nearly do. The density of states at the Fermi level, averaged over about 0.1 eV, is under 0.02 per eV per atom."]}, "run_times": {"this_calculation": ["The learned potential PET-MAD, first guess at the structure, which DFT may not use (30 atoms): 13 s on 4 vCPUs (AMD EPYC).", "revPBE+D3 single point, 3 runs (30 atoms): from 65 s (72 k-points, light settings) to 84 s (3×3×3 k-mesh, spin-polarised) on 4 vCPUs (AMD EPYC), summing to 3.8 min.", "revPBE+D3 single point, 3 runs (30 atoms): from 39 s (150 k-points) to 45 s (72 k-points, spin-polarised, light settings) on 16 vCPUs (AMD EPYC), summing to 2.1 min.", "revPBE+D3 relaxation, 2 runs (30 atoms, 6 steps): 31 s (24 k-points) and 2.1 min (72 k-points) on 16 vCPUs (Intel Xeon).", "revPBE+D3 single point with band energies, 3 runs (30 atoms, 72 k-points): from 33 s (bands at 10 k-points) to 79 s (bands at 91 k-points) on 16 vCPUs, summing to 2.5 min.", "s-dftd3, D3 dispersion energies at several volumes (30 atoms): 2 s on 4 vCPUs (AMD EPYC).", "Together these used 2.2 vCPU-hours."]}}